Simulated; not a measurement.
{"formula": "AgTeSe3", "space_group": "C2/m", "property": "relaxed structure and formation energy", "method": {"name": "r²SCAN+rVV10", "program": "dft", "known_error": "On layered crystals in our tests, it missed measured formation enthalpies by 0.08 eV per atom and volumes by 1.9% on average. Its competing phases and elements may have used one too. Put on one zero, their energies agreed within 0.13 meV per atom in nine of ten, but about one magnetic run in fifty ended in another state."}, "notes": ["DFT took every step of the relaxation. No distortion of lower symmetry was looked for, except any that an order of spins or orbitals brings, so the crystal may be unstable against one.", "The values with spin–orbit coupling rest on a further run, with no atom moved. All the others leave it out.", "The hull is built from a list of measured and predicted phases of these elements, in the same method. Most of those were relaxed by a learned potential and then loosely by DFT, which in a few left the potential's cell as it was.", "In our tests the cohesive energies of 22 transition metals missed by 0.4 eV per atom on average, and a compound carries its elements' errors in proportion.", "A label such as Se1 counts that element's sites, in the structure's order.", "The formation energy is relative to fcc Ag, trigonal Te and trigonal Se.", "Our list of phases has no other structure of this formula, so none was compared.", "r²SCAN+rVV10 puts Cu's and Ag's filled d levels too high, so such a compound's gap is typically 0.6 to 1.1 eV too narrow, and can close."], "caution": "Some of these results are doubtful; see the notes after them.", "structure": {"cell": {"a": 15.283, "b": 3.945, "c": 9.763, "beta": 120.17}, "sites": [["Ag", "4i", 0.1723, 0, 0.0653], ["Te", "4i", 0.134, 0, 0.5101], ["Se", "4i", 0.3438, 0, 0.687], ["Se", "4i", 0.3596, 0, 0.2853], ["Se", "4i", 0.4618, 0, 0.0834]], "relaxed_in": "r²SCAN+rVV10", "before_relaxation": {"source": "a calculated one from the Alexandria database", "space_group": "P-1", "cell": {"a": 4.048, "b": 8.975, "c": 9.176, "alpha": 118.49, "beta": 90.29, "gamma": 102.43}, "sites": [["Ag", "2i", 0.139, 0.2838, 0.001], ["Te", "2i", 0.1691, 0.3308, 0.5565], ["Se", "2i", 0.3049, 0.6232, 0.2111], ["Se", "2i", 0.3428, 0.6882, 0.6817], ["Se", "2i", 0.4758, 0.9513, 0.1017]]}}, "values": {"formation_energy_eV_per_atom": 0.016, "energy_above_hull_meV_per_atom": 76, "cohesive_energy_eV_per_atom": 2.74, "band_gap_eV": 0.0, "states_at_fermi_level_per_eV_per_atom": 0.06, "unenhanced_sommerfeld_coefficient_mJ_per_K2_per_mol_of_atoms": 0.15, "density_g_per_cm3": 6.17, "volume_Å3_per_atom": 25.44, "magnetic_order": "none", "formation_energy_with_spin_orbit_eV_per_atom": 0.02, "band_gap_with_spin_orbit_eV": 0.0, "states_at_fermi_level_with_spin_orbit_per_eV_per_atom": 0.06, "dimensions_of_bonding": 2, "is_polar": false, "nearest_neighbours_Å": {"Se–Se": 2.44, "Ag–Se": 2.57, "Te–Se": 2.77}, "neighbours": {"Ag": "5 Se (1 at 2.57, 2 at 2.68 and 2 at 3.22 Å) [4 more Se at 3.76 to 3.85 Å]", "Te": "5 Se (3 at 2.77 and 2 at 2.89 Å) [TeSe₅ square pyramid]", "Se1": "1 Se at 2.68 Å, 3 Te (1 at 2.77 and 2 at 2.89 Å) and 2 Ag at 3.22 Å", "Se2": "1 Ag at 2.57 Å, 2 Te at 2.77 Å and 1 Se at 3.07 Å", "Se3": "3 Se (1 at 2.44, 1 at 2.68 and 1 at 3.07 Å) and 2 Ag at 2.68 Å"}, "shortest_distances_of_other_pairs_Å": {"Ag–Ag": 3.77}, "lowest_mixture_of_other_formulas": [{"formula": "AgSe2", "space_group": "Pa-3", "share_of_atoms": 0.6, "formation_energy_eV_per_atom": -0.088, "structure_is_by_analogy": true}, {"formula": "Te2Se", "space_group": "C2", "share_of_atoms": 0.2, "formation_energy_eV_per_atom": -0.019, "structure_is_from": "our own calculations"}, {"formula": "TeSe2", "space_group": "C2", "share_of_atoms": 0.2, "formation_energy_eV_per_atom": -0.014, "structure_is_from": "the Materials Project"}], "energy_above_that_mixture_meV_per_atom": 76}, "notes_on_the_results": {"notes": ["The states at the Fermi level are averaged over about 0.1 eV. Its bands overlap so little that this average may be what gives it most of them, so they and the Sommerfeld coefficient are only rough.", "The crystal's relaxation began in space group P-1 with 10 atoms in the primitive cell, and ended within 0.03 Å of the higher symmetry of space group C2/m.", "Through its 5 Se, Ag shares edges with 2 Ag and 3 Te, and corners with 2 Te. Through its 5 Se, Te shares edges with 3 Ag and 4 Te, and corners with 2 Ag.", "The strongest bonds, judged by their lengths, form layers, and the shortest contact between those is Se–Se at 3.07 Å.", "Started from a learned potential's guess instead, DFT relaxes the crystal into another form, which isn't clearly lower.", "No lower state came from starting with parallel spins.", "It has no gap, as the valence and conduction bands overlap, by at least 0.15 eV.", "With spin–orbit coupling it has no gap, as the valence and conduction bands overlap by at least 0.07 eV. Without it there is none, as they overlap by at least 0.15 eV. The two overlaps come from different k-points, so a change in them needn't all be the coupling's."]}, "run_times": {"relaxation_and_ground_state": ["The learned potential PET-MAD, first guess at the structure, which DFT may not use (10 atoms): 12 s on 4 vCPUs (Intel Xeon).", "r²SCAN+rVV10 single point, 8 runs (10 atoms): from 8 s (150 k-points, light settings) to 17 s (150 k-points, spin-polarised, light settings) on 16 vCPUs (AMD EPYC), summing to 1.9 min.", "r²SCAN+rVV10 single point (10 atoms, 54 k-points, light settings): 12 s on 4 vCPUs (AMD EPYC).", "r²SCAN+rVV10 relaxation, 5 runs (10 atoms): from 20 s (60 k-points, 8 steps) to 89 s (160 k-points, 22 steps) on 16 vCPUs (AMD EPYC), summing to 3.4 min.", "r²SCAN+rVV10 single point with band energies, 3 runs (10 atoms, 180 k-points): from 16 s (bands at 22 k-points) to 31 s (bands at 517 k-points) on 16 vCPUs (AMD EPYC), summing to 63 s.", "r²SCAN+rVV10 single point with density of states (10 atoms, 96 k-points, 768-point k-mesh for the density of states): 16 s on 16 vCPUs (AMD EPYC).", "r²SCAN+rVV10+SOC single point with density of states (10 atoms, 96 k-points, 768-point k-mesh for the density of states): 84 s on 16 vCPUs (AMD EPYC).", "r²SCAN+rVV10+SOC single point with band energies (10 atoms, 96 k-points, bands at 14 k-points): 36 s on 16 vCPUs (AMD EPYC).", "Together these used 2.3 vCPU-hours."]}}